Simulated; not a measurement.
{"formula": "FeV2O4", "space_group": "Fd-3m", "property": "the elastic constants, and the bulk, shear and Young's moduli", "method": {"name": "small strains, starting from the crystal as relaxed in rev-vdW-DF2", "program": "VASP 6.6.1", "run_in": "rev-vdW-DF2", "as_run": ["VASP strained the relaxed crystal, in rev-vdW-DF2."], "in_general": "The cell is strained slightly along each independent direction, its atoms are relaxed, and the elastic constants are read from the stresses, in the ground state's own method and magnetic order. The moduli are Hill's means for a dense polycrystal at 0 K. They say how a perfect crystal gives at first, and nothing of when it yields or breaks. Our DFT code, VASP or ABINIT gives the forces and stresses, and our own scripts fit the constants to them. Outside our DFT code they also relax the atoms, and they correct VASP's stress for its cutoff.", "caveats": ["The ground state's runs didn't search the filling of the open d or f shell, so a state of lower energy, perhaps with a gap, may have been missed."]}, "notes": ["VASP strained the relaxed crystal, in rev-vdW-DF2."], "structure": {"origin_choice": 2, "cell": {"a": 8.358}, "sites": [["Fe", "8a", 0.125, 0.125, 0.125], ["V", "16d", 0.5, 0.5, 0.5], ["O", "32e", 0.2587, 0.2587, 0.2587]], "relaxed_in": "rev-vdW-DF2", "starting_structure": "a measured one from the Crystallography Open Database"}, "values": {"bulk_modulus_in_GPa": 189, "shear_modulus_in_GPa": 44, "Young's_modulus_in_GPa": 121}, "notes_on_the_results": {"notes": ["Elastic constants in GPa (atoms relaxed under strains of about 2%): C₁₁ = 234, C₁₂ = 167, C₄₄ = 51.8.", "A polycrystal, by Hill's mean: bulk modulus 189 GPa, shear modulus 43.6 GPa, Young's modulus 121 GPa, Poisson's ratio 0.39."]}, "run_times": {"this_calculation": ["The learned potential PET-OMat, finite-difference Hessian to precondition DFT's relaxation, 3 runs (14 atoms): 7 to 8 s each on 4 vCPUs (Intel Xeon), summing to 23 s.", "VASP, rev-vdW-DF2 relaxation in a fixed cell for the elastic constants, 3 runs (14 atoms, 10×10×10 k-mesh, spin-polarised): from 9.4 min (2 steps) to 70 min (5 steps) on 16 vCPUs (Intel Xeon), summing to 2.4 h.", "Together these used 39 vCPU-hours."]}}